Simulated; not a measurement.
{"formula": "Na3Li3Al2F12", "space_group": "Ia-3d", "property": "electric field gradients and quadrupole couplings", "method": {"name": "r²SCAN", "program": "dft", "known_error": "In our tests on 74 crystals, 83 quadrupole couplings of various elements lay typically 10% from the measured ones, and within 25% four times in five, though small ones can be far off."}, "notes": ["The gradients are for atoms at rest. Vzz is the tensor's principal value of largest size. A coupling is the size of eQVzz/h, for the isotope's tabulated quadrupole moment Q (Stone, IAEA, INDC(NDS)-0833, 2021).", "The remaining notes are on the crystal's structure and ground state.", "The gap of a halide in r²SCAN is typically 25 to 35% too narrow, by our tests."], "caution": "Some of these results are doubtful; see the notes after them.", "structure": {"cell": {"a": 12.044}, "sites": [["Na", "24c", 0.125, 0, 0.25], ["Li", "24d", 0.375, 0, 0.25], ["Al", "16a", 0, 0, 0], ["F", "96h", 0.0297, 0.0451, 0.6404]], "relaxed_in": "r²SCAN", "starting_structure": "a measured one from the Crystallography Open Database"}, "values": {"sites": {"Na": {"Vzz_1e21_V_per_m2": -0.42, "asymmetry": 0.81, "isotope": "23Na", "quadrupole_coupling_size_MHz": 1.05, "highest_NQR_line_MHz": 0.581}, "Li": {"Vzz_1e21_V_per_m2": -0.008, "asymmetry": 0.0, "isotope": "7Li", "quadrupole_coupling_size_MHz": 0.0074, "highest_NQR_line_MHz": 0.0037}, "Al": {"Vzz_1e21_V_per_m2": -0.29, "asymmetry": 0.0, "Vzz_axis": "along ⟨111⟩", "isotope": "27Al", "quadrupole_coupling_size_MHz": 1.03, "highest_NQR_line_MHz": 0.309}, "F": {"Vzz_1e21_V_per_m2": 6.01, "asymmetry": 0.13}}}, "ground_state": {"method": "r²SCAN", "program": "dft", "energy_above_hull_meV_per_atom": 0, "magnetic_order": "none"}, "notes_on_the_results": {"notes": ["Among the atoms of Al, Vzz lies along 4 different directions.", "By Löwdin's projections, Al's p orbital along the axis of Vzz holds 0.38 electrons, and the two across it 0.37 each on average. These counts move charge from anions to cations, so they compare only between sites with like neighbours, and to about 0.03 electron. In our tests an imbalance of under 0.2 electron followed the gradient poorly.", "Where the asymmetry is near 1, Vzz's sign and axis say little."]}, "run_times": {"this_property": ["r²SCAN single point with electric field gradients (80 atoms, 4×4×4 k-mesh): 20 s on 16 vCPUs (Intel Xeon).", "r²SCAN single point (80 atoms, 4×4×4 k-mesh): 40 s on 16 vCPUs (Intel Xeon).", "Together these used 16 vCPU-minutes."]}}